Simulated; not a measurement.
{"formula": "AuInSe2", "space_group": "P-1", "property": "spin–orbit splittings at the band edges", "method": {"name": "r²SCAN with spin–orbit coupling", "program": "dft", "known_error": "In our tests on 11 semiconductors with no atom heavier than tellurium, r²SCAN's split-off energies were typically 5% under the measured ones (in Carrier and Wei, arXiv:cond-mat/0403409), while its gaps are usually too narrow, and its spin splittings have had only one test against measurement (Sakano et al., arXiv:1205.3005)."}, "notes": ["The bands, and so the gap, were made self-consistent with spin–orbit coupling, with no atom moved.", "The crystal has an inversion, which with time reversal keeps every level twofold, so no band's spins are split.", "Coordinates of k are in the reciprocal axes of the conventional cell.", "The remaining notes are on the crystal's structure and ground state.", "The gap in r²SCAN+rVV10 is typically 20 to 30% too narrow, by our tests."], "caution": "The crystal's structure or ground state is in some doubt; see the notes after the results.", "structure": {"cell": {"a": 4.216, "b": 6.688, "c": 7.725, "alpha": 87.94, "beta": 100.09, "gamma": 87.39}, "sites": [["Au", "2i", 0.2294, 0.0428, 0.2433], ["In", "2i", 0.5328, 0.6586, 0.1938], ["Se", "2i", -0.0836, 0.2671, 0.6146], ["Se", "2i", 0.3823, 0.7355, 0.8528]], "relaxed_in": "r²SCAN+rVV10", "starting_structure": "a calculated one from the Alexandria database"}, "values": {"r²SCAN_gap_without_the_coupling_eV": 1.17, "r²SCAN_gap_with_the_coupling_eV": 1.16, "valence_top_at": "near k = (0.02, 0.13, 0.29)", "conduction_bottom_at": "near k = (−0.06, 0.16, 0.08)", "valence_spin_splitting_meV": 0, "valence_spin_splitting_coefficient_α_eV_Å": 0, "conduction_spin_splitting_meV": 0, "conduction_spin_splitting_coefficient_α_eV_Å": 0}, "ground_state": {"method": "r²SCAN+rVV10", "program": "dft", "energy_above_hull_meV_per_atom": 62, "magnetic_order": "none"}, "notes_on_the_results": {"notes": ["Without the coupling, neither edge is a threefold level that lies clear of the other bands, so no split-off energy is given.", "The remaining notes are on the crystal's structure and ground state.", "The crystal's relaxation moved far from the starting structure.", "Another structure of this formula, one from OQMD in space group I-42m, lies 46 meV per atom below the crystal."]}, "run_times": {"this_property": ["r²SCAN single point (8 atoms, 54 k-points): 10 s on 4 vCPUs (Intel Xeon).", "r²SCAN single point (8 atoms, 192 k-points): 14 s on 16 vCPUs (Intel Xeon).", "r²SCAN single point with band energies (8 atoms, 54 k-points, bands at 154 k-points): 12 s on 16 vCPUs (Intel Xeon).", "r²SCAN single point with band energies, 3 runs (8 atoms, 54 k-points): from 10 s (bands at 15 k-points) to 19 s (bands at 67 k-points) on 4 vCPUs (Intel Xeon), summing to 45 s.", "r²SCAN+SOC single point with band energies (8 atoms, 54 k-points, with a search for the band edges over many further k-points): 30 s on 16 vCPUs (Intel Xeon).", "Together these used 19 vCPU-minutes."]}}